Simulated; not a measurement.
{"formula": "SrFeGa4", "space_group": "Pmma", "property": "relaxed structure and formation energy", "method": {"name": "r²SCAN", "program": "dft", "known_error": "On magnetic metals in our tests, it missed measured formation enthalpies by 0.08 eV per atom and volumes by 2% on average. Its competing phases and elements may have used any of our builds. Put on one zero, their energies agreed within 0.13 meV per atom in nine of ten, but about one magnetic run in fifty ended in another state."}, "notes": ["A learned potential took the relaxation's first steps, and DFT finished it. No distortion of lower symmetry was looked for, except any that an order of spins or orbitals brings, so the crystal may be unstable against one.", "The hull is built from a list of measured and predicted phases of these elements, in the same method. Most of those were relaxed by a learned potential and then loosely by DFT, which in a few left the potential's cell as it was.", "In our tests the cohesive energies of 22 transition metals missed by 0.4 eV per atom on average, and a compound carries its elements' errors in proportion.", "The states at the Fermi level are averaged over about 0.1 eV.", "A label such as Ga1 counts that element's sites, in the structure's order.", "Our list of phases has no other structure of this formula, so none was compared.", "r²SCAN puts the magnetic metals Cr, Fe and Co too low in energy beside many of their compounds, so one that has been made can seem unstable, most of all where that element is among its competing phases. In our tests, the formation energies of CoSb, Co₂P, Zr₂Co, HfCo₂, FeGe, FeSi and Cr₃Si lay about 0.1 to 0.2 eV per atom above measured ones, but those of Pt's alloys with Cr or Fe (CrPt₃, FePt, FePt₃ and Fe₃Pt) lay about as far below.", "r²SCAN can give a metal moments that are too large, or that the real one lacks, and can choose the wrong order."], "structure": {"cell": {"a": 7.834, "b": 3.968, "c": 7.388}, "sites": [["Sr", "2e", 0.25, 0, 0.3887], ["Fe", "2e", 0.25, 0, 0.825], ["Ga", "2a", 0, 0, 0], ["Ga", "2f", 0.25, 0.5, 0.0536], ["Ga", "4j", 0.0691, 0.5, 0.7187]], "relaxed_in": "r²SCAN", "before_relaxation": {"source": "a calculated one from the Alexandria database", "space_group": "Pmma", "cell": {"a": 7.656, "b": 4.044, "c": 7.258}, "sites": [["Sr", "2e", 0.25, 0, 0.3854], ["Fe", "2e", 0.25, 0, 0.8194], ["Ga", "2a", 0, 0, 0], ["Ga", "2f", 0.25, 0.5, 0.0502], ["Ga", "4j", 0.0738, 0.5, 0.7083]]}}, "values": {"formation_energy_eV_per_atom": -0.256, "energy_above_hull_meV_per_atom": 155, "cohesive_energy_eV_per_atom": 3.23, "band_gap_eV": 0.0, "states_at_fermi_level_per_eV_per_atom": 0.37, "unenhanced_sommerfeld_coefficient_mJ_per_K2_per_mol_of_atoms": 0.87, "density_g_per_cm3": 6.11, "volume_Å3_per_atom": 19.14, "magnetic_order": "antiferromagnetic", "kind_of_order_is_decided_in_this_method": true, "net_moment_μB_per_formula_unit": 0.0, "dimensions_of_bonding": 3, "is_polar": false, "nearest_neighbours_Å": {"Fe–Ga": 2.35, "Sr–Ga": 3.17}, "neighbours": {"Sr": "12 Ga at 3.17 to 3.48 Å and 1 Fe at 3.22 Å", "Fe": "8 Ga (2 at 2.35, 4 at 2.56 and 2 at 2.61 Å) and 1 Sr at 3.22 Å", "Ga1": "2 Fe at 2.35 Å (180° apart), 8 Ga (4 at 2.82 and 4 at 2.92 Å) and 2 Sr at 3.48 Å", "Ga2": "2 Fe at 2.61 Å, 8 Ga (4 at 2.82, 2 at 2.85 and 2 at 3.01 Å) and 2 Sr at 3.17 Å [distorted cuboctahedron]", "Ga3": "2 Fe at 2.56 Å (102° apart), 5 Ga at 2.83 to 3.01 Å and 4 Sr (2 at 3.29 and 2 at 3.45 Å) [1 more Ga at 3.41 Å]"}, "shortest_distances_of_other_pairs_Å": {"Sr–Sr": 3.97, "Fe–Fe": 3.97}, "lowest_mixture_of_other_formulas": [{"formula": "SrGa4", "space_group": "I4/mmm", "share_of_atoms": 0.694, "formation_energy_eV_per_atom": -0.479, "structure_is_from": "the Materials Project"}, {"formula": "Fe3Ga", "space_group": "Pm-3m", "share_of_atoms": 0.222, "formation_energy_eV_per_atom": -0.126, "structure_is_from": "the Materials Project"}, {"formula": "SrGa2", "space_group": "P6/mmm", "share_of_atoms": 0.083, "formation_energy_eV_per_atom": -0.602, "structure_is_from": "the Materials Project"}], "energy_above_that_mixture_meV_per_atom": 155}, "notes_on_the_results": {"notes": ["The formation energy is relative to fcc Sr (ferromagnetic in r²SCAN, unlike the real metal; the moments lower that metal by about 8 meV per Sr atom), ferromagnetic bcc Fe and α-Ga."]}, "run_times": {"relaxation_and_ground_state": ["The learned potential PET-OMat, first guess at the structure, which DFT may not use (12 atoms): 7 s on 4 vCPUs (AMD EPYC).", "r²SCAN single point, 2 runs (12 atoms): 12 s (192 k-points, light settings) and 23 s (54 k-points, spin-polarised) on 4 vCPUs (AMD EPYC).", "r²SCAN single point, 22 runs (spin-polarised): from 5 s (12 atoms, 200 k-points, light settings) to 31 s (12 atoms, 400 k-points) on 16 vCPUs, summing to 5.0 min.", "r²SCAN relaxation, 5 runs (spin-polarised): from 25 s (24 atoms, 84 k-points, 5 steps) to 1.9 min (24 atoms, 200 k-points, 4 steps) on 16 vCPUs, summing to 4.0 min.", "r²SCAN single point with band energies (24 atoms, 200 k-points, bands at 91 k-points, spin-polarised): 2.3 min on 16 vCPUs (Intel Xeon).", "Together these used 3.1 vCPU-hours."]}}